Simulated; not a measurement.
{"formula": "Ba2SrAu6", "space_group": "P6/mmm", "property": "band gap", "method": {"name": "HSE06, without phonons or spin–orbit coupling", "program": "dft", "known_error": "In our tests HSE06 closed several narrow gaps, of up to 0.3 eV, and an optical one of 0.75 eV. A zero can also be false where the real crystal has a lower symmetry."}, "structure": {"cell": {"a": 8.326, "c": 4.118}, "sites": [["Ba", "2c", "1/3", "2/3", 0], ["Sr", "1a", 0, 0, 0], ["Au", "6k", 0.3311, 0, 0.5]], "relaxed_in": "r²SCAN", "starting_structure": "a calculated one from the Alexandria database"}, "values": {"band_gap_eV": 0.0, "band_gap_with_spin_orbit_eV": null}, "ground_state": {"method": "r²SCAN", "program": "dft", "energy_above_hull_meV_per_atom": 9, "band_gap_eV": 0.0, "band_gap_with_spin_orbit_eV": 0.0, "magnetic_order": "none"}, "notes_on_the_results": {"notes": ["HSE06 with spin–orbit coupling wasn't run, since so plain a metal would have no gap with it either."]}, "run_times": {"this_property": ["HSE06 single point with band energies (9 atoms, 112 k-points, bands at 6 k-points): 47 s on 16 vCPUs (AMD EPYC)."]}}